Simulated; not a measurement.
{"formula": "W", "space_group": "Pm-3n", "property": "orbital make-up of the electronic states", "method": {"name": "r²SCAN, with Löwdin's projections of the states", "program": "our DFT code", "known_error": "In our tests on 61 crystals, our DFT code and VASP agreed within 0.05 eV on a centre and 1 point on a share nine times in ten, but another choice of orbitals often changes a share by 10 to 60% of itself, and typically moves a centre by 0.1 eV, or by 0.3 for an early metal's d and 0.7 for a metal's p."}, "notes": ["Our DFT code projects the states on free atoms' orbitals, made orthogonal by Löwdin's method, and our own script averages over energy, so counts and shares are approximate.", "A shell's centre is the mean energy of the middle 80% of its filled states, over all its element's atoms, and its marks are the means around their 10% and 90% points. Its count includes its share of the bonds, so a formally empty shell has one too.", "Energies are from the Fermi level, and states are counted down to −17 eV. A shell may have gaps between its marks, so its centre is a mean and needn't be a level. Weight in a distant band can pull a mark far out, and the centre too.", "Densities of states are of both spins, and are converged to about 5%, except beside narrow peaks and in dips. Those at the Fermi level are averaged over about 0.1 eV, so beside a steep edge they take in its tail.", "The rest of the states lies in shells that aren't named, such as most elements' outer s, or in no orbital, as between the atoms. Most metals' empty p shells aren't projected on, so their neighbours' counts and shares take in part of that weight.", "These states are calculated without spin–orbit coupling, which would split W 5d.", "The remaining notes are on the crystal's structure and ground state.", "A real form can lie above another if it is made at high pressure or temperature. DFT can also misrank two forms, as r²SCAN puts rutile above anatase, and hcp Co above bcc."], "values": {"filled_shells": {"W 5d": {"electrons_per_atom": 4.9, "centre_eV": -3.02, "lower_mark_eV": -5.4, "upper_mark_eV": -1.0}}, "states_at_the_fermi_level_per_eV_per_atom": 0.3, "mean_states_per_eV_per_atom_in_ranges_from_the_fermi_level": {"−1.5 to 0 eV": 0.67, "−0.3 to 0 eV": 0.27, "0 to 0.3 eV": 0.38, "0 to 1.5 eV": 0.66}, "shares_at_the_fermi_level_percent": {"W 5d": 91, "the rest": 9}, "states_at_the_fermi_level_per_eV_per_atom_of_its_element": {"W 5d": 0.27}}, "structure": {"cell": {"a": 5.054}, "sites": [["W", "2a", 0, 0, 0], ["W", "6c", 0.25, 0, 0.5]], "relaxed_in": "r²SCAN", "starting_structure": "a calculated one from the Open Quantum Materials Database"}, "ground_state": {"method": "r²SCAN", "program": "our DFT code", "energy_above_hull_meV_per_atom": 111, "magnetic_order": "none"}, "notes_on_the_results": {"notes": ["Within 1.5 eV of the Fermi level the density of states, per eV and atom and averaged over about 0.1 eV, is highest (1.33) at −1.30 eV. Within 1.5 eV of the Fermi level it is lowest (0.26) at −0.10 eV.", "The remaining notes are on the crystal's structure and ground state.", "The crystal lies 111 meV per atom above another structure of this formula, a measured one (COD 9006486) in space group Im-3m."]}, "run_times": {"this_property": ["Our DFT code, r²SCAN single point with density of states (8 atoms, 7×7×7 k-mesh, 13×13×13 k-mesh for the density of states): 10 s on 4 vCPUs (AMD EPYC)."]}}